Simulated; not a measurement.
{"material": "amorphous SiO₂/largely crystalline HfO₂ with an oxide layer of 50% Pm and 50% Zr, at 3.6×10¹⁴ cations/cm²", "family": "thinner and thicker dipole layers between amorphous silica and largely crystalline hafnia", "design": {"dopant": "Pm", "codopant": "Zr", "share": 50, "cations": 4}, "added_cations_1e14_per_cm2": {"Pm": 1.81, "Zr": 1.81}, "method": "Learned potentials made this structure. NEP89 quenched the two films, and PET-MAD relaxed them, and then, with every mass set to 25 u, melted the middle of the stack at 5000 K, held it at 3200 K for 4.5 ps, cooled it to 1400 K in 9 ps and then to 100 K, and relaxed it. r²SCAN in our DFT code at 500 eV (PAW, Γ point, dipole correction) then relaxed it for up to 12 steps, towards 0.12 eV/Å. Atoms tagged 0 stayed where the potentials put them, and those tagged 2 moved as one body. The undoped stacks' and crystalline oxides' values were calculated beforehand in our DFT code, with the same PAW files. A threshold shift is the vacuum step of a blank, which is the same stack with a layer of HfO₂, less this stack's. The learned potential is poor for open 4f shells, so it melted La in place of Pm, and only the DFT relaxation tells the two apart. There Pm is trivalent, with its 4f electrons held in the core, so their levels are left out of the gap. The blank's layer has as many cations as this one. What HSE06 adds to the blank is taken from a blank with eight. No cell was tested for whether bonds still join the silica to the hafnia.", "check_against_measurements": "At this dose the method failed its check. With La, Al and Y, mean shifts from the blank were 0.165 V off, where predicting no shift gives 0.166, though the three came out in the measured order. From the stack with no layer, which wasn't the check's zero, they were 0.05 V off. The measured values were interpolated or scaled from other doses, and the other elements and quantities are unchecked at this one. No measured shift was compared for Pm. No measured shift was compared for Zr.", "limits": "There is no silicon channel, gate metal or fixed charge, and the layer was put at the interface by hand. The potentials have no explicit long-range electrostatics. PET-MAD's energies favour large dipoles more than r²SCAN's do, so it probably exaggerates differences between layers. The slab's free faces can set its gap. The melt's height is fixed by an assumed volume for each oxide, which the added thickness mostly repeats.", "note": "This is one small glass. Its step scatters from glass to glass by 0.6 to 1.2 V, depending on the layer, so only the mean of many is a prediction. A state's shares are as our DFT code divides it among the atoms, and another division would give other shares.", "caution": "Some of these results are doubtful; see the notes after them.", "zero_of_the_shifts": "The blank only adds HfO₂ to HfO₂, which should shift nothing, yet its vacuum step lies 0.21 ± 0.05 V from that of the stack with no layer, for an unknown cause. So the zero of these shifts is unsure by about that much, and those from the blank were mostly more negative than the measured ones.", "threshold_shift_of_all_cells_V": {"mean": -0.258, "standard_error": 0.069, "cells": 127, "mean_from_the_stack_with_no_layer": -0.045}, "r2SCAN": {"vacuum_step_hafnia_less_silica_eV": -2.011, "slab_gap_eV": 4.152, "highest_filled_state_shares": {"O": 0.95, "Si": 0.04, "Hf": 0.0, "Pm": 0.01, "Zr": 0.0}, "lowest_empty_state_shares": {"O": 0.4, "Si": 0.0, "Hf": 0.6, "Pm": 0.0, "Zr": 0.0}, "threshold_shift_V": 0.091, "largest_force_left_eV_per_angstrom": 0.203, "dopants": {"Pm": {"effective_coordination_number": 4.34, "oxygen_bond_angstrom": 2.297, "share_of_its_oxygens_on_Si": 0.6, "share_of_its_oxygens_on_Hf": 0.5}, "Zr": {"effective_coordination_number": 6.23, "oxygen_bond_angstrom": 2.115, "share_of_its_oxygens_on_Si": 0.58, "share_of_its_oxygens_on_Hf": 0.58}}, "Si_O_Si_bridges": 40, "oxygens_on_one_Si": 16, "O_O_bonds": 0}, "structure_from_the_learned_potentials": {"cell_angstrom": [10.5, 10.5, 28.0], "elements": "O O O O O O O O Si O Si O O O Si O Si O O Si O Si O O Si Si Si O O O Si O O O Si O Si O O O Si O O O O O O O O Si Si Si Si O Si O O O O Si O O Si O Si O Si O O O Si Si Hf O O Hf Hf O O O O Hf O O O O O Hf O Hf O O O O Hf O O Hf O Hf O Hf O O O O O O Hf O O O O Hf Hf Hf O Hf O O Hf O O O Hf O Hf O O O Hf Hf O O Hf O Hf O O O Hf O Hf O O Pm Zr O Pm O O Zr O O O", "tags": "00101010110110110010100000011110010101010110100010100010111100111010101121212222121221211112112121121212221122221211212211212212212211211112121111111111111", "positions_angstrom": [[5.346, 7.885, 5.503], [6.791, 5.822, 5.904], [6.827, 8.535, 9.326], [0.037, 2.566, 6.719], [8.016, 4.624, 12.342], [3.437, 4.273, 8.138], [0.201, 4.287, 12.1], [1.665, 0.792, 5.751], [3.304, 10.043, 13.549], [6.341, 0.406, 10.208], [1.586, 2.216, 6.513], [7.332, 5.318, 9.865], [3.315, 8.478, 13.089], [2.336, 8.826, 7.25], [7.371, 10.082, 9.269], [1.722, 3.568, 9.932], [7.77, 0.373, 6.352], [4.191, 5.452, 5.88], [7.044, 2.927, 10.564], [1.474, 7.513, 7.726], [0.164, 2.372, 18.25], [8.383, 5.905, 6.173], [7.542, 0.557, 7.948], [5.347, 9.317, 7.7], [9.937, 8.491, 5.963], [5.214, 8.133, 8.814], [2.143, 9.734, 5.889], [2.115, 3.366, 16.79], [5.36, 7.624, 15.193], [5.464, 1.671, 12.223], [9.451, 0.662, 11.218], [5.153, 6.782, 7.899], [8.458, 3.424, 8.039], [3.513, 3.22, 12.555], [2.932, 2.97, 8.953], [3.11, 0.579, 12.281], [5.375, 6.476, 6.302], [2.087, 10.218, 17.288], [8.534, 5.994, 7.799], [4.638, 10.317, 14.408], [9.028, 3.075, 6.541], [6.715, 0.555, 16.162], [9.84, 4.557, 9.789], [8.937, 9.77, 6.053], [3.568, 5.733, 12.933], [9.098, 7.178, 5.427], [3.725, 9.862, 5.448], [1.899, 6.135, 6.946], [8.845, 10.2, 10.016], [8.52, 4.809, 8.909], [6.748, 1.517, 11.283], [2.922, 4.879, 6.707], [5.168, 9.394, 6.071], [10.449, 7.977, 7.418], [1.906, 9.326, 15.946], [0.84, 8.941, 5.184], [4.231, 8.091, 10.033], [10.287, 1.976, 10.741], [9.576, 6.772, 12.078], [4.561, 4.442, 12.881], [6.382, 10.398, 5.638], [2.355, 1.893, 7.9], [3.64, 4.044, 16.857], [3.833, 2.189, 10.101], [9.496, 5.258, 12.689], [8.192, 1.866, 5.844], [3.921, 1.887, 11.733], [2.261, 3.598, 5.916], [1.577, 7.229, 9.286], [8.988, 4.465, 5.689], [0.27, 3.543, 10.638], [6.944, 4.43, 11.141], [3.846, 2.503, 22.39], [9.104, 5.806, 16.83], [2.557, 4.256, 22.76], [7.457, 9.472, 18.454], [1.181, 4.255, 21.291], [0.059, 9.505, 20.994], [7.838, 5.998, 20.8], [7.833, 9.5, 20.799], [9.525, 5.295, 14.307], [3.843, 9.503, 22.391], [9.014, 4.376, 18.937], [5.312, 6.004, 20.993], [4.997, 7.753, 22.812], [9.013, 3.065, 16.598], [2.585, 9.503, 20.808], [8.552, 2.289, 18.546], [6.739, 0.788, 19.148], [2.464, 6.079, 18.613], [9.105, 0.226, 18.275], [7.803, 7.752, 22.752], [8.131, 1.168, 12.055], [6.634, 7.702, 19.17], [1.18, 7.756, 21.292], [3.8, 5.589, 16.31], [2.552, 0.753, 22.762], [3.342, 9.616, 18.793], [1.44, 7.983, 19.146], [3.849, 6.003, 22.388], [1.356, 0.498, 19.311], [6.432, 4.255, 21.286], [5.162, 9.591, 17.861], [10.244, 7.756, 22.816], [4.999, 4.254, 22.813], [2.555, 7.756, 22.764], [9.266, 8.23, 14.531], [3.691, 4.311, 18.485], [9.092, 9.503, 22.383], [2.589, 6.007, 20.807], [0.061, 2.506, 20.994], [5.308, 9.506, 20.996], [6.527, 5.774, 17.512], [9.093, 2.504, 22.384], [6.348, 9.445, 14.942], [5.543, 1.424, 17.491], [4.995, 0.755, 22.815], [2.121, 2.415, 18.699], [7.802, 0.756, 22.748], [10.242, 0.754, 22.812], [8.963, 8.584, 12.705], [1.469, 6.837, 14.391], [7.804, 4.257, 22.761], [10.187, 10.084, 12.165], [6.425, 0.755, 21.283], [7.835, 2.512, 20.8], [10.487, 4.235, 17.421], [0.064, 6.006, 20.999], [10.246, 4.253, 22.814], [3.816, 1.169, 18.631], [1.178, 0.755, 21.29], [9.093, 6.002, 22.386], [6.796, 2.951, 17.87], [1.122, 5.984, 17.127], [6.427, 7.755, 21.282], [7.165, 8.48, 16.709], [5.413, 7.432, 17.249], [3.908, 7.517, 18.651], [7.159, 9.171, 13.178], [2.587, 2.501, 20.809], [0.193, 9.462, 18.353], [5.309, 2.506, 20.995], [8.181, 6.255, 18.598], [1.287, 4.373, 19.212], [0.419, 8.766, 16.407], [2.592, 7.155, 11.187], [3.444, 6.883, 14.608], [3.057, 8.231, 16.14], [7.177, 4.213, 15.756], [9.158, 8.103, 18.622], [5.431, 4.76, 11.529], [10.33, 6.853, 15.472], [4.699, 2.943, 16.373], [1.997, 10.155, 14.571], [5.524, 4.366, 14.137]]}, "structure_after_r2SCAN": {"cell_angstrom": [10.5, 10.5, 28.0], "elements": "O O O O O O O O Si O Si O O O Si O Si O O Si O Si O O Si Si Si O O O Si O O O Si O Si O O O Si O O O O O O O O Si Si Si Si O Si O O O O Si O O Si O Si O Si O O O Si Si Hf O O Hf Hf O O O O Hf O O O O O Hf O Hf O O O O Hf O O Hf O Hf O Hf O O O O O O Hf O O O O Hf Hf Hf O Hf O O Hf O O O Hf O Hf O O O Hf Hf O O Hf O Hf O O O Hf O Hf O O Pm Zr O Pm O O Zr O O O", "tags": "00101010110110110010100000011110010101010110100010100010111100111010101121212222121221211112112121121212221122221211212211212212212211211112121111111111111", "positions_angstrom": [[5.346, 7.885, 5.503], [6.791, 5.822, 5.904], [6.788, 8.564, 9.376], [0.037, 2.566, 6.719], [7.968, 4.697, 12.516], [3.437, 4.273, 8.138], [0.11, 4.184, 12.078], [1.665, 0.792, 5.751], [3.444, 10.291, 13.529], [6.343, 0.513, 10.213], [1.586, 2.216, 6.513], [7.42, 5.386, 9.942], [3.53, 8.747, 13.04], [2.336, 8.826, 7.25], [7.317, 10.11, 9.276], [1.72, 3.486, 9.945], [7.77, 0.373, 6.352], [4.191, 5.452, 5.88], [7.142, 3.023, 10.616], [1.474, 7.513, 7.726], [-0.054, 2.771, 17.922], [8.383, 5.905, 6.173], [7.542, 0.557, 7.948], [5.347, 9.317, 7.7], [9.937, 8.491, 5.963], [5.214, 8.133, 8.814], [2.143, 9.734, 5.889], [1.995, 3.708, 16.505], [5.31, 7.863, 15.008], [5.528, 1.89, 12.24], [9.458, 0.645, 11.192], [5.153, 6.782, 7.899], [8.458, 3.424, 8.039], [3.492, 3.434, 12.469], [2.932, 2.97, 8.953], [3.205, 0.779, 12.236], [5.375, 6.476, 6.302], [1.995, 10.4, 17.072], [8.534, 5.994, 7.799], [4.741, 10.622, 14.432], [9.028, 3.075, 6.541], [6.779, 0.654, 16.176], [9.875, 4.547, 9.735], [8.937, 9.77, 6.053], [3.215, 6.082, 12.368], [9.098, 7.178, 5.427], [3.725, 9.862, 5.448], [1.899, 6.135, 6.946], [8.785, 10.153, 10.049], [8.52, 4.809, 8.909], [6.794, 1.602, 11.295], [2.922, 4.879, 6.707], [5.168, 9.394, 6.071], [10.449, 7.977, 7.418], [1.87, 9.486, 15.734], [0.84, 8.941, 5.184], [4.176, 8.201, 9.988], [10.273, 1.931, 10.655], [9.532, 6.758, 12.095], [4.255, 4.859, 12.634], [6.382, 10.398, 5.638], [2.355, 1.893, 7.9], [3.506, 4.369, 16.681], [3.937, 2.3, 10.07], [9.534, 5.239, 12.722], [8.192, 1.866, 5.844], [3.995, 2.094, 11.701], [2.261, 3.598, 5.916], [1.529, 7.24, 9.284], [8.988, 4.465, 5.689], [0.255, 3.506, 10.597], [6.989, 4.513, 11.216], [3.616, 2.891, 22.119], [8.808, 6.189, 16.521], [2.326, 4.644, 22.489], [7.297, 9.874, 18.147], [0.95, 4.643, 21.019], [-0.172, 9.894, 20.722], [7.608, 6.386, 20.528], [7.602, 9.888, 20.528], [9.791, 5.326, 14.31], [3.612, 9.891, 22.119], [8.791, 4.767, 18.634], [5.081, 6.392, 20.721], [4.766, 8.141, 22.54], [8.69, 3.437, 16.332], [2.354, 9.892, 20.536], [8.36, 2.657, 18.284], [6.496, 1.153, 18.894], [2.267, 6.43, 18.318], [8.961, 0.609, 18.097], [7.572, 8.14, 22.48], [8.167, 1.185, 12.061], [6.419, 8.107, 18.923], [0.949, 8.144, 21.02], [3.57, 5.996, 16.358], [2.321, 1.142, 22.49], [3.198, 10.002, 18.613], [1.192, 8.302, 18.891], [3.618, 6.391, 22.117], [1.167, 0.887, 19.017], [6.201, 4.643, 21.014], [4.973, 9.93, 17.611], [10.013, 8.144, 22.544], [4.768, 4.642, 22.541], [2.324, 8.144, 22.492], [8.94, 8.396, 14.355], [3.481, 4.512, 18.324], [8.861, 9.891, 22.111], [2.358, 6.395, 20.535], [-0.17, 2.894, 20.723], [5.077, 9.894, 20.724], [6.249, 6.081, 17.392], [8.862, 2.892, 22.112], [6.432, 9.561, 14.773], [5.375, 1.683, 17.193], [4.764, 1.143, 22.543], [1.92, 2.814, 18.422], [7.571, 1.144, 22.476], [10.011, 1.142, 22.54], [8.782, 8.601, 12.466], [1.459, 7.265, 14.167], [7.574, 4.645, 22.489], [10.199, 10.011, 12.086], [6.194, 1.143, 21.011], [7.604, 2.9, 20.528], [10.212, 4.594, 17.064], [-0.167, 6.394, 20.728], [10.015, 4.641, 22.542], [3.636, 1.55, 18.316], [0.947, 1.143, 21.018], [8.862, 6.39, 22.114], [6.562, 3.264, 17.62], [0.867, 6.344, 16.864], [6.196, 8.143, 21.01], [7.033, 8.624, 16.552], [5.145, 7.795, 17.095], [3.682, 7.904, 18.532], [6.984, 9.236, 12.885], [2.356, 2.889, 20.537], [0.042, 9.815, 18.07], [5.078, 2.894, 20.723], [7.975, 6.683, 18.313], [1.056, 4.763, 18.92], [0.319, 9.057, 16.114], [2.392, 7.817, 11.156], [3.496, 7.038, 14.339], [3.046, 8.407, 15.935], [6.846, 4.629, 15.751], [8.981, 8.502, 18.368], [5.481, 4.885, 11.58], [10.28, 7.153, 15.199], [4.614, 3.355, 16.085], [2.064, 10.396, 14.42], [4.788, 5.266, 14.111]]}, "notes_on_the_results": {"known_limit": "Where our DFT code holds a lanthanide's 4f shell in the core, it uses pslibrary's PAW files with an added f projector. That projector was set by agreement with VASP, so a repeat in VASP isn't wholly independent. "}, "run_times": ["melt and quench of 2 cells with the learned potential PET-MAD, 64 runs (155 atoms): 2,363 to 4,359 s each on 4 vCPUs (AMD EPYC, Intel Xeon).", "r²SCAN relaxation in our DFT code, 127 runs (155 atoms): 109 to 729 s each on 16 vCPUs (AMD EPYC, Intel Xeon).", "HSE06 single point in our DFT code, 4 runs (155 atoms): 402 to 594 s each on 16 vCPUs (AMD EPYC)."]}